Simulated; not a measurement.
{"formula": "Ag2BeSnSe4", "space_group": "I-4", "property": "Mössbauer parameters", "of": {"nucleus": "119Sn"}, "method": {"name": "r²SCAN+rVV10", "program": "dft", "known_error": "In our tests its isomer shifts missed 27 measured ones by 0.12 mm/s on average, and its splittings were typically a quarter off, and too large for tin(II)."}, "notes": ["The parameters are for atoms at rest. The splitting has the sign of eQVzz, for the excited nucleus's tabulated quadrupole moment Q of −132 mb (Stone, IAEA, INDC(NDS)-0833, 2021).", "The isomer shift is against CaSnO₃ or SnO₂, from the density at the nucleus by a straight line that is fitted to measured shifts. How well it ranks similar crystals hasn't been tested.", "Spin–orbit coupling is left out, which can move the gradients at and beside Sn. In our tests it moved some heavy elements' by next to nothing, and Bi's in Bi₂Se₃ by over half.", "The remaining notes are on the crystal's structure and ground state.", "r²SCAN+rVV10 puts Cu's and Ag's filled d levels too high, so such a compound's gap is typically 0.6 to 1.1 eV too narrow, and can close."], "structure": {"cell": {"a": 5.966, "c": 10.841}, "sites": [["Ag", "2a", 0, 0, 0], ["Ag", "2c", 0, 0.5, 0.25], ["Be", "2b", 0, 0, 0.5], ["Sn", "2d", 0, 0.5, 0.75], ["Se", "8g", 0.216, 0.227, 0.6126]], "relaxed_in": "r²SCAN+rVV10", "starting_structure": "a calculated one from the Alexandria database"}, "values": {"sites": {"Sn": {"isomer_shift_mm_per_s": 1.71, "quadrupole_splitting_mm_per_s": 0.08, "Vzz_1e21_V_per_m2": -1.0, "asymmetry": 0, "Vzz_axis": "along c"}}}, "ground_state": {"method": "r²SCAN+rVV10", "program": "dft", "energy_above_hull_meV_per_atom": 15, "magnetic_order": "none"}, "notes_on_the_results": {"notes": ["By Löwdin's projections, Sn's valence shell holds 1.29 s and 2.03 p electrons, of which the p orbital along the axis of Vzz holds 0.68 electrons, and the two across it 0.67 each on average. These counts move charge from anions to cations, so they compare only between sites with like neighbours, and to about 0.03 electron. So small an imbalance says little about the gradient. In a few test crystals an s electron was worth about +3.6 mm/s of shift, and a p electron −0.4."]}, "run_times": {"this_property": ["r²SCAN+rVV10 single point with electric field gradients (8 atoms, 200 k-points): 13 s on 4 vCPUs (AMD EPYC).", "r²SCAN+rVV10 single point (8 atoms, 200 k-points): 18 s on 4 vCPUs (AMD EPYC).", "Together these used 2.1 vCPU-minutes."]}}